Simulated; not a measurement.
{"formula": "In2V2O7", "space_group": "Cm", "property": "electric field gradients and quadrupole couplings", "method": {"name": "r²SCAN+U (U = 1 eV on V)", "program": "dft", "known_error": "In our tests on 74 crystals, none a known magnet or with a U, 83 quadrupole couplings lay typically 10% from the measured ones, but small ones can be far off, and in four salts with nearly degenerate d orbitals Fe's Mössbauer splittings were mostly 1.6 to 3 times too large."}, "notes": ["The gradients are for atoms at rest. Vzz is the tensor's principal value of largest size. A coupling is the size of eQVzz/h, for the isotope's tabulated quadrupole moment Q (Stone, IAEA, INDC(NDS)-0833, 2021). A site's number counts its element's sites in the structure's order.", "Spin–orbit coupling is left out, which can move the gradients at and beside In. In our tests it moved some heavy elements' by next to nothing, and Bi's in Bi₂Se₃ by over half.", "The gradients are those of the magnetic state, whose order, uneven filling of the orbitals or slight distortion can give a site a gradient or an asymmetry that the structure's symmetry forbids. Where it makes a site's atoms differ, the largest is given. An NQR line leaves out the hyperfine field of that order, which would split it.", "The remaining notes are on the crystal's structure and ground state.", "The crystal's structure is within 0.1 Å of space group C2/m.", "r²SCAN+U can choose the wrong magnetic order, or give one to a crystal that really has none.", "A U can give moments to a compound with one d electron that really has none, as it does the metal SrVO₃, and VO₂, whose ions really pair.", "With a U, an order of the d orbitals can distort a crystal far more than it really does."], "caution": "Some of these results are doubtful; see the notes after them.", "structure": {"cell": {"a": 6.355, "b": 9.128, "c": 5.142, "beta": 100.13}, "sites": [["In", "4b", 0, 0.187, 0], ["V", "2a", 0.2478, 0, 0.6016], ["V", "2a", 0.7478, 0, 0.397], ["O", "2a", 0.0725, 0, 0.2741], ["O", "2a", 0.5008, 0, 0.5006], ["O", "2a", 0.9277, 0, 0.7229], ["O", "4b", 0.2301, 0.3325, 0.2127], ["O", "4b", 0.2712, 0.1662, 0.7982]], "relaxed_in": "r²SCAN+U (U = 1 eV on V)", "starting_structure": "a calculated one from the Alexandria database"}, "values": {"sites": {"In": {"Vzz_1e21_V_per_m2": -4.65, "asymmetry": 0.67, "Vzz_axis": "at 42° to its shortest bond (to O)", "isotope": "115In", "quadrupole_coupling_size_MHz": 86.8, "highest_NQR_line_MHz": 13.9}, "V1": {"Vzz_1e21_V_per_m2": -4.53, "asymmetry": 0.68, "isotope": "51V", "quadrupole_coupling_size_MHz": 5.69, "highest_NQR_line_MHz": 1.16}, "V2": {"Vzz_1e21_V_per_m2": -4.37, "asymmetry": 0.95, "isotope": "51V", "quadrupole_coupling_size_MHz": 5.5, "highest_NQR_line_MHz": 1.06}, "O1": {"Vzz_1e21_V_per_m2": -3.56, "asymmetry": 0.22, "isotope": "17O", "quadrupole_coupling_size_MHz": 2.2, "highest_NQR_line_MHz": 0.655}, "O2": {"Vzz_1e21_V_per_m2": -0.45, "asymmetry": 0.26, "isotope": "17O", "quadrupole_coupling_size_MHz": 0.28, "highest_NQR_line_MHz": 0.083}, "O3": {"Vzz_1e21_V_per_m2": -3.91, "asymmetry": 0.18, "isotope": "17O", "quadrupole_coupling_size_MHz": 2.42, "highest_NQR_line_MHz": 0.721}, "O4": {"Vzz_1e21_V_per_m2": -3.46, "asymmetry": 0.87, "isotope": "17O", "quadrupole_coupling_size_MHz": 2.14, "highest_NQR_line_MHz": 0.579}, "O5": {"Vzz_1e21_V_per_m2": -3.55, "asymmetry": 0.92, "isotope": "17O", "quadrupole_coupling_size_MHz": 2.2, "highest_NQR_line_MHz": 0.589}}}, "ground_state": {"method": "r²SCAN+U", "program": "dft", "energy_above_hull_meV_per_atom": 26, "magnetic_order": "ferromagnetic", "kind_of_order_is_decided_in_this_method": false}, "notes_on_the_results": {"notes": ["By Löwdin's projections, In's p orbital along the axis of Vzz holds 0.38 electrons, and the two across it 0.38 each on average. These counts move charge from anions to cations, so they compare only between sites with like neighbours, and to about 0.03 electron. In our tests an imbalance of under 0.2 electron followed the gradient poorly.", "Where the asymmetry is near 1, Vzz's sign and axis say little.", "The remaining notes are on the crystal's structure and ground state.", "The crystal's relaxation began in space group C2/m with 11 atoms in the primitive cell, and didn't keep that symmetry.", "The magnetic order is undecided, since the lowest states are too close to rank with confidence.", "The gap depends on the order: in r²SCAN+U and on the same k-points, another state, with opposed spins and no net moment, has a gap that is 0.28 eV wider.", "The electrons with a U may settle in several states, and this is the lowest that a search found in this cell."]}, "run_times": {"this_property": ["r²SCAN+U single point with electric field gradients (11 atoms, 288 k-points, spin-polarised): 34 s on 16 vCPUs (AMD EPYC).", "r²SCAN+U single point (11 atoms, 288 k-points, spin-polarised): 36 s on 16 vCPUs (AMD EPYC).", "Together these used 19 vCPU-minutes."]}}